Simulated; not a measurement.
{"formula": "PbHg2F8", "space_group": "I-42m", "property": "band gap", "method": {"name": "HSE06, without phonons or spin–orbit coupling, but for the values that name the coupling", "program": "dft", "known_error": "In our tests on 150 semiconductors to which it gave 1 to 4 eV, HSE06 missed the measured gap by 0.3 eV on average, and was up to about 1 eV too narrow in ionic ones."}, "notes": ["HSE06's band edges were sought on its k-mesh, at points where the ground state's bands lie at or near their edges, and where its own levels pointed to a narrower gap. So a place that symmetry doesn't fix is usually taken from those bands, and is only rough.", "The change that spin–orbit coupling makes to the gap is from HSE06 made self-consistent with it.", "In our tests on 16 gaps under 4 eV, HSE06 with the coupling was 0.2 eV narrower than measured on average, and it can be 1 eV narrower in an ionic crystal.", "Coordinates of k are in the reciprocal axes of the conventional cell."], "values": {"band_gap_eV": 1.94, "gap_type": "indirect", "valence_top_at": "near k = (0.52, 0, 0.04)", "conduction_bottom_at": "Γ", "least_direct_gap_eV": 2.51, "least_direct_gap_at": "Γ", "band_gap_with_spin_orbit_eV": 1.82, "least_direct_gap_with_spin_orbit_eV": 2.34}, "structure": {"cell": {"a": 5.299, "c": 11.413}, "sites": [["Pb", "2a", 0, 0, 0], ["Hg", "4e", 0, 0, 0.326], ["F", "8i", 0.1788, 0.1788, 0.1642], ["F", "8i", 0.2333, 0.2333, 0.4468]], "relaxed_in": "r²SCAN", "starting_structure": "a calculated one, made by putting other elements into a structure from the Materials Project or the Crystallography Open Database and relaxing it with the learned potential PET-OMat"}, "ground_state": {"method": "r²SCAN", "program": "dft", "energy_above_hull_meV_per_atom": 17, "band_gap_eV": 0.75, "band_gap_with_spin_orbit_eV": 0.63, "magnetic_order": "none"}, "run_times": {"this_property": ["HSE06 single point with band energies, 2 runs (11 atoms): 20 s (32 k-points, bands at 1 k-point) and 43 s (5×5×5 k-mesh, bands at 5 k-points) on 16 vCPUs (Intel Xeon).", "HSE06+SOC single point with band energies (11 atoms, 32 k-points, bands at 1 k-point): 2.1 min on 16 vCPUs (Intel Xeon).", "Together these used 50 vCPU-minutes."]}}